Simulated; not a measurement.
{"formula": "Ca2Ge7O16", "space_group": "P-4b2", "property": "point defect", "of": {"defect": "interstitial H"}, "method": {"name": "DD-RSH-CAM supercell at one k-point, with the atoms relaxed from where r²SCAN left them after a search in PBEsol, and corrected for its size, with r²SCAN's changes of energy in a larger supercell of 200 atoms", "program": "VASP 6.6.1, with our DFT code for the band gap and the permittivities, and pydefect 0.10.1 for the correction", "known_error": "This sort of defect wasn't checked systematically, but donors' levels deeper than 0.1 eV were 0.4 eV from measured ones on average, and anion vacancies' 0.2 eV; those tests had no larger supercell and no relaxation in the hybrid."}, "notes": ["Charges from +1 to −1 were calculated, in a supercell of 100 atoms whose images lie 9.3 Å apart. There, at one mean-value k-point, away from Γ, VASP relaxed 29 defect structures with PBEsol, and then, with r²SCAN, the best at each charge that the defect held. A relaxation stops, often at its first step in the second functional, once it is predicted to gain under 4 meV more in the first or 8 meV in the second, and that gain is counted. One that runs out of steps may have up to 50 meV left. The size correction (after Kumagai and Oba) uses a static permittivity of 9.4 to 9.6 by axis.", "Only its likeliest places were calculated, so a lower one may have been missed. Only the nearest neighbours are listed, so longer bonds may be left out.", "In our tests on nine oxides of Zn, Cd or main-group metals, DD-RSH-CAM's gap was always wider than the measured one, by 0.7 eV on average. So this gap may be too wide, and levels may lie nearer one edge or both than is given.", "The remaining notes are on the crystal's structure and ground state.", "The gap in r²SCAN is typically 20 to 30% too narrow, by our tests."], "caution": "Some of these results are doubtful; see the notes after them.", "structure": {"cell": {"a": 11.372, "c": 4.651}, "sites": [["Ca", "4g", 0.1648, 0.6648, 0], ["Ge", "2d", 0, 0.5, 0.5], ["Ge", "4g", 0.3664, 0.8664, 0], ["Ge", "8i", 0.0666, 0.1875, 0.4904], ["O", "8i", 0.001, 0.3833, 0.2519], ["O", "8i", 0.0279, 0.2806, 0.7759], ["O", "8i", 0.0678, 0.8598, 0.3387], ["O", "8i", 0.1698, 0.2343, 0.2311]], "relaxed_in": "r²SCAN", "starting_structure": "a measured one from the Crystallography Open Database"}, "values": {"host_band_gap_eV": 7.34, "stable_charges": [1, -1], "transition_levels": [{"charges": "+1/-1", "above_valence_band_eV": 5.82, "below_conduction_band_eV": 1.52}]}, "ground_state": {"method": "r²SCAN", "program": "our DFT code", "energy_above_hull_meV_per_atom": 2, "magnetic_order": "none"}, "notes_on_the_results": {"notes": ["VASP then relaxed the perfect cell and four of the defect's structures in DD-RSH-CAM, on the same lattice. The perfect cell's atoms moved by up to 0.11 Å, which gained 1.53 eV, and the defect's structures were given the same moves beforehand. The valence-band top is the perfect cell's highest level, moved by r²SCAN's step from its k-point to the true top. The gap of 7.34 eV is DD-RSH-CAM's by our DFT code on r²SCAN's structure, plus the 0.24 eV by which relaxing widened it at the cell's k-point. DD-RSH-CAM's share of exact exchange falls from 100% at short range to 30% at long range, which is the inverse of the crystal's electronic permittivity, and is half way between at 0.3 Å.", "With r²SCAN, VASP also relaxed the states that are stable or nearly so in a larger supercell, of 200 atoms whose images lie 14.7 Å apart, and corrected them likewise. That changed their energies by −0.02 eV at +1, +0.02 eV at 0 and 0.00 eV at −1. DD-RSH-CAM wasn't run in that cell, and its energies at those charges are given the same changes.", "As the Fermi level rises through the gap, the defect's charge goes from +1 to −1. (+1/−1) lies 5.82 eV above the valence-band top and 1.52 eV below the conduction-band bottom. It takes more than one electron at once (negative U), and there the charge 0 lies 0.58 eV higher.", "Counting from the valence-band top, the study from r²SCAN's energies, in HSE06's gap of 5.1 eV, has (+1/0) at 4.22 eV; (0/−1) at 4.23 eV. That puts (+1/0) 0.83 eV and (0/−1) 0.82 eV below HSE06's conduction-band bottom. That study's energy at a charge of 0 isn't plain r²SCAN's, whose self-interaction tends to spread a carrier. The trapped electron's energy is taken from its orbital, as calculated in the same structure without that carrier. Not all of that study's levels are settled.", "At a charge of +1, it has 1 O at 0.96 Å. At a charge of −1, it has 1 Ge at 1.55 Å.", "The defect's own relaxation in DD-RSH-CAM gained 0.34 eV at +1, 0.36 eV at 0 and 0.07 eV at −1. With self-interaction taken out, the study in r²SCAN traps an electron 0.83 eV from the conduction-band bottom, at a charge of 0. Methods can differ by half an eV or more on such a carrier, even on one structure.", "From H₂ gas at 1000 K and 1 bar, whatever else that would form, H⁺ costs −3.93 eV with the Fermi level at the valence-band top."]}, "run_times": {"this_property": ["Our DFT code, r²SCAN DFPT permittivity and Born charges with their ground state (50 atoms, 16 k-points, further k-points of its own for the field's response): 66 s on 16 vCPUs (AMD EPYC).", "Our DFT code, RPA@r²SCAN dielectric matrix at one q-point with its ground state (50 atoms, 2 k-points, 2,510 empty bands, 100 eV screening cutoff): 2.2 min on 16 vCPUs (AMD EPYC).", "Our DFT code, DD-RSH-CAM single point (50 atoms, 8 k-points): 2.6 min on 16 vCPUs (AMD EPYC).", "Our DFT code, DD-RSH-CAM's screened stand-in single point with band energies (50 atoms, 8 k-points, bands at 3 k-points): 3.9 min on 16 vCPUs (AMD EPYC).", "Our DFT code, r²SCAN single point (50 atoms, 16 k-points): 20 s on 4 vCPUs (AMD EPYC).", "Our DFT code, HSE06 single point with band energies (50 atoms, 8 k-points, bands at 3 k-points): 2.9 min on 16 vCPUs (AMD EPYC).", "Our DFT code, r²SCAN single point with band energies (50 atoms, 32 k-points, bands at 4 k-points): 15 s on 16 vCPUs (AMD EPYC).", "Our DFT code, r²SCAN DFPT Γ-point phonons, permittivity and Born charges with their ground state (50 atoms, 16 k-points, further k-points of its own for the field's response): 3.5 min on 16 vCPUs (AMD EPYC).", "pydefect, finite-size charge corrections, 40 runs: 2 to 8 s each on 4 vCPUs, summing to 2.1 min.", "Its runs, timed or not, include those on the perfect crystal, and the semilocal search for the defect's structures."]}}